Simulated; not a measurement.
{"formula": "Cs2RbIrO6", "space_group": "Fm-3m", "property": "spin–orbit splittings at the band edges", "method": {"name": "r²SCAN with spin–orbit coupling", "program": "dft", "known_error": "In our tests on 11 semiconductors with no atom heavier than tellurium, r²SCAN's split-off energies were typically 5% under the measured ones (in Carrier and Wei, arXiv:cond-mat/0403409), while its gaps are usually too narrow, and its spin splittings have had only one test against measurement (Sakano et al., arXiv:1205.3005)."}, "notes": ["The bands, and so the gap, were made self-consistent with spin–orbit coupling, with no atom moved.", "The crystal has an inversion, which with time reversal keeps every level twofold, so no band's spins are split."], "caution": "The crystal's structure or ground state is in some doubt; see the notes after the results.", "structure": {"cell": {"a": 9.173}, "sites": [["Cs", "8c", 0.25, 0.25, 0.25], ["Rb", "4a", 0, 0, 0], ["Ir", "4b", 0.5, 0.5, 0.5], ["O", "24e", 0.2997, 0, 0]], "relaxed_in": "r²SCAN", "starting_structure": "a calculated one from the Open Quantum Materials Database"}, "values": {"r²SCAN_gap_without_the_coupling_eV": 0.75, "r²SCAN_gap_with_the_coupling_eV": 0.69, "valence_top_at": "Γ", "conduction_bottom_at": "X", "valence_split_off_energy_eV": 0.018, "valence_spin_splitting_meV": 0, "valence_spin_splitting_coefficient_α_eV_Å": 0, "conduction_spin_splitting_meV": 0, "conduction_spin_splitting_coefficient_α_eV_Å": 0}, "ground_state": {"method": "r²SCAN", "program": "dft", "energy_above_hull_meV_per_atom": 66, "magnetic_order": "none"}, "notes_on_the_results": {"notes": ["Without the coupling, the valence edge at Γ is a threefold level. With it, the edge there is fourfold, counting spins, and a twofold level lies 18 meV lower, which is the split-off energy.", "Without the coupling, the conduction edge at X has three levels within 484 meV. With it, the second pair of levels there lies 380 meV higher than the first, and the third 784 meV higher. The closest fit to one threefold level has a split-off energy of 486 meV, with the reverse of the coupling's sign in p orbitals. That doesn't count as a value, since levels so far apart may be unrelated, and fit by chance.", "The remaining notes are on the crystal's structure and ground state.", "In our tests on compounds of Rh, Ir, Pd, Pt or Au with oxygen or a halogen, so narrow a gap in r²SCAN was typically 45 to 65% narrower than HSE06's, which may itself be too wide."]}, "run_times": {"this_property": ["r²SCAN+SOC single point with band energies (10 atoms, 5×5×5 k-mesh, with a search for the band edges over many further k-points): 9 s on 16 vCPUs (Intel Xeon)."]}}